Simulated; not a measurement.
{"formula": "Zn2AsPO7", "space_group": "Cm", "property": "Bader charges", "method": {"name": "r²SCAN, with Bader's analysis of the density", "program": "our DFT code", "known_error": "In our tests on over 100 crystals, our DFT code's and VASP's mean charges of an element differed by 0.01 e in the median, and by about 0.3 e at most, in perchlorates, where our DFT code's match a calculation with all the electrons."}, "notes": ["Sites are numbered by element in the order of the structure's list, and are given only where an element's atoms differ by 0.05 e or more.", "A Bader charge is not an oxidation state: in a salt it's usually smaller, and in an alloy it also counts how the atoms share the space.", "Our own script averages the atoms' charges, and gives any maximum of the density on a bond between two like atoms of a non-metal or metalloid to those atoms.", "The remaining notes are on the crystal's structure and ground state.", "The gap in r²SCAN is typically 20 to 30% too narrow, by our tests."], "values": {"mean_charges_e": {"Zn": 1.45, "As": 2.9, "P": 3.89, "O": -1.39}, "charges_of_unlike_sites_e": {"O1": -1.23, "O2": -1.47, "O3": -1.5, "O4": -1.53, "O5": -1.22}, "mean_basin_volumes_Å3": {"Zn": 9.5, "As": 7.1, "P": 2.7, "O": 13.8}}, "structure": {"cell": {"a": 6.682, "b": 8.31, "c": 4.726, "beta": 106.42}, "sites": [["Zn", "4b", 0, 0.1927, 0], ["As", "2a", 0.258, 0, 0.6182], ["P", "2a", 0.6954, 0, 0.4389], ["O", "2a", 0.0975, 0, 0.2756], ["O", "2a", 0.5096, 0, 0.5876], ["O", "2a", 0.8853, 0, 0.7164], ["O", "4b", 0.1893, 0.3481, 0.2607], ["O", "4b", 0.2527, 0.1678, 0.8145]], "relaxed_in": "r²SCAN", "starting_structure": "a calculated one from the Open Quantum Materials Database"}, "ground_state": {"method": "r²SCAN", "program": "our DFT code", "energy_above_hull_meV_per_atom": 13, "magnetic_order": "none"}, "run_times": {"this_property": ["Our DFT code, r²SCAN single point with Bader charges (11 atoms, 288 k-points): 31 s on 4 vCPUs (AMD EPYC)."]}}